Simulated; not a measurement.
{"formula": "Ba2CaPt2", "space_group": "P4/mbm", "property": "optical response and colour of a metal", "method": {"name": "r²SCAN", "program": "dft", "known_error": "In our tests on 21 metals, its reflectance near 633 nm missed the measured one by 4 percentage points in the median, but by 19 to 28 in copper, TiN and AuAl₂, and in an earlier test by 38 in VN."}, "notes": ["The spectrum is that of independent particles, without local fields or spin–orbit coupling. The free electrons' damping isn't calculated, but taken as 0.1 eV. The transitions between bands are smeared by 0.1 eV, and their lifetimes, which would smooth peaks and dips, are left out.", "A reflectance is a flat surface's at normal incidence, and the colour is that of its mirror reflection in daylight. They and ε are means over polarisations. The film is free-standing and has that mean ε, and the sunlight is AM1.5G. The sphere is far smaller than the wavelength, and a value for a range is a mean over photon energy. The dip is the lowest clear local minimum from 390 to 750 nm, and its place is only rough.", "The lowest plasmon is taken as the first energy at which ε₁ rises through zero with an ε₂ under 2, or under 5 if that zero is sharp. The strongest peak of energy loss can lie far higher."], "values": {"unscreened_plasma_energy_of_free_electrons_eV": 1.72, "least_unscreened_plasma_energy_over_polarisations_eV": 1.33, "polarisation_of_plasmon_and_onset": "across c", "lowest_plasmon_eV": 7.29, "interband_onset_eV": null, "reflectance_percent": {"450 nm": 39, "550 nm": 36, "633 nm": 35, "650 nm": 35}, "permittivity_at_633_nm": {"ε1": 5.0, "ε2": 9.0}, "dip_in_reflectance": {"wavelength_nm": 630, "reflectance_percent": 35}, "interband_ε2": {"0.5 eV": 34, "0.75 eV": 26, "1 eV": 19, "1.25 eV": 15, "1.5 eV": 12, "2 eV": 9.0, "3 eV": 11, "5 eV": 5.5}, "colour_CIELAB": {"L*": 67, "a*": -1, "b*": -4, "C*": 4}, "sunlight_absorbed_by_an_opaque_piece_percent": 57, "daylight_through_a_10_nm_film_percent": 40, "width_of_hyperbolic_range_eV": 0.0, "absorption_of_a_small_sphere_in_water_um2_per_um3": {"400 to 700 nm": 15, "700 to 1350 nm": 8.4}, "mean_interband_ε2_from_800_to_2500_nm": 20}, "structure": {"cell": {"a": 8.336, "c": 4.399}, "sites": [["Ba", "4g", 0.1513, 0.6513, 0], ["Ca", "2b", 0, 0, 0.5], ["Pt", "4h", 0.3432, 0.8432, 0.5]], "relaxed_in": "r²SCAN", "starting_structure": "a calculated one from the Alexandria database"}, "ground_state": {"method": "r²SCAN", "program": "dft", "energy_above_hull_meV_per_atom": 81, "magnetic_order": "none"}, "notes_on_the_results": {"notes": ["The free electrons' plasma energy is 1.72 eV (1.9 across c and 1.3 along c). The plasmon is given for light polarised across c, where the crystal conducts best. That polarisation's ε₁ first rises through zero at 0.39 eV, but with an ε₂ of 28 that is too damped to count as a plasmon. The lowest zero that is sharp, or has little loss, is the plasmon at 7.29 eV. By axis, the lowest plasmons are: 7.29 eV (a zero at 0.39 eV is too damped) across c and 6.87 eV (a zero at 0.10 eV is too damped) along c.", "Up to 8 eV, the mean ε₂ of the transitions between bands has a local peak of 13 at 3.7 eV. For light polarised across c, the ε₂ of the transitions between bands is already over 1 at 0.3 eV, the lowest energy that is looked at, so no onset is given. A clear window, in which it stays under 1 just above the plasmon, is looked for only where the plasmon lies under 5 eV.", "The absorption of a small sphere of it in water has no strong, clear peak between 0.5 and 5 eV, but rises to 96 μm² per μm³ by 5 eV. The sphere's plasmon needs ε₁ near −3.5 and a small ε₂.", "From 0.50 eV to 0.99 eV, ε₁ is negative for one polarisation and positive for another, and that is the widest of several such stretches. But to count as hyperbolic it has to be larger in size than ε₂ in both, and no such range is 0.05 eV wide. Within that stretch it comes nearest at 0.67 eV, where ε is 13 + 30i across c and −14 + 31i along c."]}, "run_times": {"this_property": ["r²SCAN single point with independent-particle optics (10 atoms, 192 k-points, 96-point k-mesh for the optics, 200 bands, k·p interpolation between the k-points): 2.1 min on 4 vCPUs (Intel Xeon)."]}}